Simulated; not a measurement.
{"formula": "In4Se3", "space_group": "Pnnm", "property": "point defect", "of": {"defect": "Se vacancy", "site": ["Se", "4g", 0.3432, 0.4241, 0]}, "method": {"name": "HSE06 supercell at one k-point, with the atoms held where r²SCAN+rVV10 left them after a search in PBEsol, and corrected for its size", "program": "VASP 6.6.1, with our DFT code for the band gap and the permittivities, and pydefect 0.10.1 for the correction", "known_error": "Seven anion vacancies' levels were 0.5 eV from measured ones on average."}, "caution": "Some of these results are doubtful; see the notes after them.", "values": {"host_band_gap_eV": 0.6, "stable_charges": [2, 0], "further_charges_may_be_stable": true, "transition_levels": [{"charges": "+2/0", "above_valence_band_eV": 0.14, "below_conduction_band_eV": 0.46}]}, "structure": {"cell": {"a": 12.369, "b": 15.302, "c": 4.099}, "sites": [["In", "4g", 0.0251, 0.1865, 0], ["In", "4g", 0.1048, 0.4253, 0], ["In", "4g", 0.1434, 0.0327, 0], ["In", "4g", 0.1607, 0.7099, 0], ["Se", "4g", 0.3432, 0.4241, 0], ["Se", "4g", 0.3484, 0.0957, 0], ["Se", "4g", 0.3609, 0.7704, 0]], "relaxed_in": "r²SCAN+rVV10", "starting_structure": "a calculated one from the Materials Project"}, "ground_state": {"method": "r²SCAN+rVV10", "program": "our DFT code", "energy_above_hull_meV_per_atom": 9, "magnetic_order": "none"}, "notes_on_the_results": {"notes": ["Charges from +2 to −2 were calculated, in a supercell of 84 atoms whose images lie 12.3 Å apart. There, at one mean-value k-point, away from Γ, VASP relaxed 17 defect structures with PBEsol, and then, with r²SCAN+rVV10, the best at each charge that the defect held. A relaxation stops, often at its first step in the second functional, once it is predicted to gain under 4 meV more in the first or 8 meV in the second, and that gain is counted. One that runs out of steps may have up to 50 meV left. The size correction (after Kumagai and Oba) uses a static permittivity of 22 to 31 by axis, from our DFT code's perturbation theory with r²SCAN. That functional gives this crystal a direct gap of only 0.44 eV, so the permittivity is a rough one, from a coarse k-mesh that avoids the points of high symmetry. Of three sites it is on the one that is lowest at a charge of 0, by 0.06 and 0.15 eV in PBEsol. Its other charges were started only there, and on another site its levels may differ.", "VASP then ran HSE06 on four of the defect's structures and on the perfect cell, with the atoms held. Those are the states that were stable in r²SCAN or might become so, and the hybrid hasn't tested any other charge. The valence-band top is the perfect cell's highest level, moved by r²SCAN's step from its k-point to the true top, and the gap of 0.6 eV is HSE06's by our DFT code.", "As the Fermi level rises through the gap, the defect's charge seems to go from +2 to 0. (+2/0) lies 0.14 eV above the valence-band top and 0.46 eV below the conduction-band bottom. It takes more than one electron at once, and there the charge +1 lies at most 0.14 eV higher (which is what a free hole adds to the charge of 0), so the size of any negative U isn't known. No negative state was found to be stable in the gap (though the crossing (0/−1) lies only 0.34 eV inside the conduction band).", "Counting from the valence-band top, the study from r²SCAN+rVV10's energies, in the same gap, has (+2/0) at 0.00 eV.", "At a charge of 0, its 3 nearest In (at first 2.64 to 2.95 Å away) move by up to 0.5 Å outwards and 0.5 Å inwards. At a charge of +2, its 3 nearest In (at first 2.64 to 2.95 Å away) move about 0.5 Å outwards.", "That near the valence-band top, and at so high a charge, (+2/0) may not lie in the gap at all, given the error of the correction for the cell's size.", "The study in r²SCAN has these doubts, which the hybrid hasn't tested. A separate search, for the crystal's doping limits, found this defect lower, with a formation energy at the valence-band top of 0.65 eV at a charge of +2, though perhaps on another site. So a stable charge or a level may be missing or wrong here.", "The remaining notes are on the crystal's structure and ground state.", "In r²SCAN+rVV10, a gap as narrow as this crystal's is often half the real one, or less."]}, "run_times": {"this_property": ["Our DFT code, r²SCAN single point (28 atoms, 12 k-points): 23 s on 4 vCPUs (AMD EPYC).", "Our DFT code, r²SCAN single point (28 atoms, 60 k-points): 19 s on 16 vCPUs (AMD EPYC).", "Our DFT code, r²SCAN single point with band energies, 4 runs (28 atoms, 32 k-points): from 16 s (bands at 7 k-points) to 42 s (bands at 70 k-points) on 16 vCPUs (AMD EPYC), summing to 95 s.", "Our DFT code, r²SCAN single point with band energies (28 atoms, 24 k-points, bands at 4 k-points): 49 s on 4 vCPUs (Intel Xeon Platinum 8488C).", "Our DFT code, HSE06 single point with band energies (28 atoms, 12 k-points, bands at 3 k-points): 3.5 min on 32 vCPUs (Intel Xeon).", "Our DFT code, r²SCAN DFPT permittivity and Born charges with their ground state (28 atoms, 12 k-points): 12 min on 16 vCPUs (AMD EPYC).", "Our DFT code, r²SCAN DFPT Γ-point phonons with their ground state (28 atoms, 12 k-points): 4.1 min on one H100 GPU.", "pydefect, finite-size charge corrections, 18 runs: 2 to 3 s each on 4 vCPUs, summing to 41 s.", "Its runs, timed or not, include those on the perfect crystal, and the semilocal search for the defect's structures."]}}